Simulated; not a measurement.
{"formula": "K3VO3S", "space_group": "P2_1/m", "property": "point defect", "of": {"defect": "Sm on K's site", "site": ["K", "2e", 0.7194, 0.25, 0.223]}, "method": {"name": "r²SCAN supercell at one k-point, searched from several starting structures in PBEsol, corrected for its size, and set against HSE06's band edges, with the 4f electrons of Sm held in the core, as many as Sm³⁺ has", "program": "VASP 6.6.1, with our DFT code for the band edges and the permittivity, and pydefect 0.10.1 for the correction", "known_error": "This sort of defect wasn't checked systematically, but donors' levels deeper than 0.1 eV were 0.4 eV from measured ones on average, and anion vacancies' 0.6 eV; any level at which the 4f shell of Sm gains or loses an electron is missing, and so is any charge that needs one; formation energies were 0.5 eV off for Schottky and Frenkel pairs, nearly all in halides, and a like calculation of neutral oxygen vacancies was 0.8 eV off."}, "notes": ["The competing phases have Sm only as trivalent, so a real phase with another valence could raise the defect's least cost.", "The 4f electrons of Sm are held in the core, so any band edge, level or trapping that they would bring is left out.", "Each charge's spin was chosen at a k-point that splits degenerate levels, and in PBEsol unless another came close there, so a higher one may be the true one. Only the nearest neighbours are listed, so longer bonds may be left out. In such a compound of V, HSE06's gap may be too wide as well as too narrow, and the levels' depths err with it. The edges' error also passes into the formation energies of charged states, and of those with a shallow or localised carrier.", "The remaining notes are on the crystal's structure and ground state.", "In a chromate or an alkali metal's vanadate, the gap in r²SCAN can be too wide, as four were by 15 to 23% in our tests."], "caution": "Some of these results are doubtful; see the notes after them.", "structure": {"cell": {"a": 6.595, "b": 5.872, "c": 8.77, "beta": 103.12}, "sites": [["K", "2e", 0.1865, 0.25, 0.0313], ["K", "2e", 0.2551, 0.25, 0.4996], ["K", "2e", 0.7194, 0.25, 0.223], ["V", "2e", 0.8019, 0.25, 0.709], ["O", "2e", 0.6891, 0.25, 0.5157], ["O", "4f", 0.0485, 0.5161, 0.2425], ["S", "2e", 0.5556, 0.25, 0.8475]], "relaxed_in": "r²SCAN", "starting_structure": "a calculated one from the Materials Project"}, "values": {"host_band_gap_eV": 4.34, "stable_charges": [2, 1, 0], "further_charges_may_be_stable": true, "transition_levels": [{"charges": "+2/+1", "above_valence_band_eV": 2.62, "below_conduction_band_eV": 1.72}, {"charges": "+1/0", "above_valence_band_eV": 3.15, "below_conduction_band_eV": 1.19}], "formation_energy_with_fermi_level_at_valence_band_top_eV": {"+2": -3.7, "+1": -1.08, "0": 2.07}, "formation_energy_with_fermi_level_in_mid_gap_eV": 0.64, "growth_for_these_energies": {"favours_the_defect": "most", "chemical_potentials_from_elements_at_0_K_eV": {"Sm": -3.52, "K": -0.73}, "in_equilibrium_with": ["solid K₂S from the Materials Project", "solid SmVO₃ from the Materials Project"]}, "unpaired_electrons_outside_4f_shells": {"+2": 0, "+1": 1, "0": 2}, "capture_of_a_carrier": {"charge_before": 1, "captures": "hole", "zero_phonon_line_eV": 2.61, "relaxation_energy_eV": 0.45, "mean_phonon_energy_meV": 65, "huang_rhys_factor": 7.0, "classical_barrier_to_nonradiative_capture_eV": 2.57, "emission_peak_if_radiative_eV": 2.16, "emission_width_at_300_K_eV": 0.44}}, "ground_state": {"method": "r²SCAN", "program": "our DFT code", "energy_above_hull_meV_per_atom": 0, "magnetic_order": "none"}, "notes_on_the_results": {"notes": ["Charges from +2 to −2 were calculated, in a supercell of 64 atoms whose images lie 11.3 Å apart. There, at one mean-value k-point, away from Γ, VASP relaxed 21 defect structures with PBEsol, and then, with r²SCAN, the best at each charge that the defect held. A relaxation stops, often at its first step in the second functional, once it is predicted to gain under 4 meV more in the first or 8 meV in the second, and that gain is counted. One that runs out of steps may have up to 50 meV left. The size correction (after Kumagai and Oba) uses a static permittivity of 5.9 to 7.6 by axis. Of three sites it is on the one that is lowest at a charge of +2, by 0.24 and 0.60 eV in PBEsol. Its other charges were started only there, and on another site its levels may differ.", "Aligned by the mean electrostatic potential, HSE06's valence-band top lies 0.43 eV below r²SCAN's, and its conduction-band bottom 0.52 eV above r²SCAN's, whose gap is 3.39 eV with the supercell's settings. Unless it is said below, a deep level stays put while those edges move, so its depth changes by that edge's shift.", "At a charge of +2, it has 3 O at 2.28 Å and 3 S at 3.04 Å, where K had 3 O at 2.62 to 2.65 Å and 3 S at 3.22 to 3.43 Å. At a charge of +1, with one unpaired electron and 81% of the atoms' spin on three V, it has 3 O at 2.25 Å and 3 S at 3.07 to 3.11 Å, where K had 3 O at 2.62 to 2.65 Å and 3 S at 3.22 to 3.43 Å. At a charge of 0, with two unpaired electrons and 87% of the atoms' spin on three V, it has 3 O at 2.20 to 2.24 Å and 3 S at 3.11 to 3.18 Å, where K had 3 O at 2.62 to 2.65 Å and 3 S at 3.22 to 3.43 Å. At a charge of −1, with one unpaired electron and 90% of the atoms' spin on three V, it has 3 O at 2.19 Å and 3 S at 3.12 to 3.22 Å, where K had 3 O at 2.62 to 2.65 Å and 3 S at 3.22 to 3.43 Å.", "At a charge of +1 the defect can capture a hole from the valence-band top, which frees 2.61 eV. The atoms then move, by 1.3 amu^½ Å in mass-weighted distance, and give 0.45 eV to phonons, so the emission peaks at 2.16 eV. Of that relaxation, 0.27 eV is the correction for the cell's size, mostly for the ions' polarisation beyond it. The motion and its forces are only those within the cell. By the forces that set off that motion, the phonons' mean energy is 65 meV, and so the Huang–Rhys factor is 7.0. That makes the band 0.40 eV wide at half its height in the cold, and 0.44 eV at 300 K. The two states' parabolas cross 2.6 eV up, which is the classical barrier to capture without light. Any error in HSE06's gap passes into these energies. Stiff modes rule the phonons' mean energy, so the Huang–Rhys factor is a lower bound. This isn't the light of a transition within Sm's own d or f shells, which wasn't calculated. The hole is taken from its band's edge, though by this method it first traps itself in this crystal, by 0.51 eV, which would lower the zero-phonon line by as much. In our tests in GaN, this method's emission peaks were 0.15 to 0.9 eV too low.", "At a charge of −1, but for the move of the conduction-band bottom to HSE06's, electrons are bound hardly more deeply than in the perfect crystal, if at all, and may lie on the host. So that charge isn't counted. Whether a charge more negative than 0 is stable isn't known, since that turns on an energy that this method can't give.", "These numbers aren't settled, and are only for information. With the Fermi level at the valence-band top, the formation energy came out at 5.63 eV at a charge of −1 and 12.00 eV at −2. Counted from the valence-band top, the runs put the level (0/−1) at 3.57 eV.", "O₂ is taken as no richer than at 1000 K and 1 bar, and all else is at 0 K. With the Fermi level less than 1.85 eV above the valence-band top its energy is below zero, so it would form until it had pushed the Fermi level back."]}, "run_times": {"this_property": ["Our DFT code, r²SCAN single point (16 atoms, 36 k-points): 10 s on 4 vCPUs (Intel Xeon).", "Our DFT code, HSE06 single point with band energies (16 atoms, 18 k-points, bands at 3 k-points): 74 s on 16 vCPUs (AMD EPYC).", "Our DFT code, r²SCAN single point with band energies (16 atoms, 75 k-points, bands at 4 k-points): 15 s on 4 vCPUs (Intel Xeon).", "Our DFT code, r²SCAN DFPT Γ-point phonons, permittivity and Born charges with their ground state (16 atoms, 36 k-points, further k-points of its own for the field's response): 24 s on 16 vCPUs (AMD EPYC).", "pydefect, finite-size charge corrections, 21 runs: 2 to 3 s each on 4 vCPUs, summing to 43 s.", "Its runs, timed or not, include those on the perfect crystal, and any on an element, but not those behind its hull of competing phases."]}}